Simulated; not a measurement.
{"formula": "Sr2ZnN2", "space_group": "I4/mmm", "property": "point defect", "of": {"defect": "Zn vacancy"}, "method": {"name": "r²SCAN supercell at one k-point, searched from several starting structures in PBEsol, corrected for its size, and set against HSE06's band edges", "program": "VASP 6.6.1, with our DFT code for the band edges and the permittivity, and pydefect 0.10.1 for the correction", "known_error": "This sort of defect wasn't checked systematically, but donors' levels deeper than 0.1 eV were 0.4 eV from measured ones on average, and anion vacancies' 0.6 eV; formation energies were 0.5 eV off for Schottky and Frenkel pairs, nearly all in halides, and a like calculation of neutral oxygen vacancies was 0.8 eV off."}, "notes": ["The remaining notes are on the crystal's structure and ground state.", "The gap in r²SCAN is typically 20 to 30% too narrow, by our tests."], "caution": "Some of these results are doubtful; see the notes after them.", "structure": {"cell": {"a": 3.853, "c": 12.773}, "sites": [["Sr", "4e", 0, 0, 0.3415], ["Zn", "2a", 0, 0, 0], ["N", "4e", 0, 0, 0.1425]], "relaxed_in": "r²SCAN", "starting_structure": "a measured one from the Crystallography Open Database"}, "values": {"host_band_gap_eV": 1.67, "stable_charges": null, "transition_levels": [{"charges": "+3/+2", "above_valence_band_eV": 0.24, "below_conduction_band_eV": 1.43}, {"charges": "+2/+1", "above_valence_band_eV": 0.91, "below_conduction_band_eV": 0.77}, {"charges": "+1/0", "above_valence_band_eV": null, "below_conduction_band_eV": null}, {"charges": "0/-2", "above_valence_band_eV": null, "below_conduction_band_eV": null}], "formation_energy_with_fermi_level_at_valence_band_top_eV": {"+4": -0.45, "+3": -0.72, "+2": -0.48, "+1": 0.43, "0": null, "-1": 4.01, "-2": 5.16}, "formation_energy_with_fermi_level_in_mid_gap_eV": 1.19, "growth_for_these_energies": {"favours_the_defect": "most", "chemical_potentials_from_elements_at_0_K_eV": {"Zn": -0.54}, "in_equilibrium_with": ["N₂ gas at 1000 K and 1 bar", "solid Sr₂N from the Materials Project"]}, "opposite_growth": {"chemical_potentials_from_elements_at_0_K_eV": {"Zn": -0.18}, "in_equilibrium_with": ["N₂ gas at 1000 K and 1 bar", "solid Sr₄Zn₅₁ from the Materials Project"], "adds_to_formation_energy_eV": 0.36}, "unpaired_electrons": {"+3": 1, "+2": 2, "+1": 1, "-2": 0}, "capture_of_a_carrier": {"charge_before": 1, "captures": "hole", "zero_phonon_line_eV": 0.91, "relaxation_energy_eV": null, "mean_phonon_energy_meV": null, "huang_rhys_factor": null, "classical_barrier_to_nonradiative_capture_eV": null, "emission_peak_if_radiative_eV": null, "emission_width_at_300_K_eV": null}}, "ground_state": {"method": "r²SCAN", "program": "our DFT code", "energy_above_hull_meV_per_atom": 0, "magnetic_order": "none"}, "notes_on_the_results": {"notes": ["Charges from +4 to −2 were calculated, in a supercell of 60 atoms whose images lie 10.9 Å apart. There, at one mean-value k-point, away from Γ, VASP relaxed 33 defect structures with PBEsol, and then, with r²SCAN, the best at each charge that the defect held. A relaxation stops, often at its first step in the second functional, once it is predicted to gain under 4 meV more in the first or 8 meV in the second, and that gain is counted. One that runs out of steps may have up to 50 meV left. The size correction (after Kumagai and Oba) uses a static permittivity of 15.4.", "Aligned by the mean electrostatic potential, HSE06's valence-band top lies 0.50 eV below r²SCAN's, and its conduction-band bottom 0.04 eV above r²SCAN's, whose gap is 1.13 eV with the supercell's settings. Unless it is said below, a deep level stays put while those edges move, so its depth changes by that edge's shift.", "The level (0/−2) isn't given: a further electron may well be held like the one before it, but this method can't show how deeply. The charge of −2 may not be stable at all, since the state at a charge of 0 may lie lower.", "At a charge of −2, its 2 nearest N (at first 1.82 Å away) move about 0.35 Å outwards. At a charge of +1, with one unpaired electron and 74% of the atoms' spin on two N, one N atom nearby moves 2.6 Å, into the empty site, and then has 1 N at 1.26 Å. At a charge of +2, with two unpaired electrons and 83% of the atoms' spin on two N, one N atom nearby moves 2.5 Å, into the empty site, and then has 1 N at 1.27 Å. At a charge of +3, with one unpaired electron and 86% of the atoms' spin on two N, one N atom nearby moves 2.2 Å, into the empty site, and then has 1 N at 1.19 Å.", "At a charge of +1 the defect can capture a hole from the valence-band top, which frees 0.91 eV. The energy that the atoms then give to phonons is too sensitive to the small forces that were left on the initial structure, so it isn't given, and nor is what follows from it. Any error in HSE06's gap passes into these energies.", "At a charge of 0 or above, the vacancy's holes can bond the anions around it in many ways. So further starting structures brought those anions together, or moved one towards the empty site. The most promising new structures, if any, were also relaxed in r²SCAN, and count where it finds them clearly lower. A still lower one isn't ruled out. That near the valence-band top, and at so high a charge, (+3/+2) may not lie in the gap at all, given the error of the correction for the cell's size.", "These further numbers aren't settled. By r²SCAN's own states, at +4, +3, +2, +1, 0, −1 and −2, (+1/−2) lies 0.10 eV below the conduction-band bottom, and (+1/0) lies 0.01 eV inside the conduction band.", "There is only a bound on the energy at a charge of 0, so the levels on either side aren't settled.", "These numbers aren't settled, and are only for information. The charges that came out stable are +3, +2, +1 and −2. With the Fermi level at the valence-band top, the formation energy came out at 2.08 eV or less at a charge of 0. A bound isn't a run's energy, but that of the next charge with a weakly bound carrier added. Counted from the valence-band top, the runs put the level (+1/−2) at 1.58 eV.", "N₂ is taken as no richer than at 1000 K and 1 bar, and all else is at 0 K. With the Fermi level less than 0.24 eV above the valence-band top its energy is below zero, so it would form until it had pushed the Fermi level back.", "At a charge of +4, where it isn't stable, the last carriers may be the band's own, which only so small a cell holds near the defect. The size correction reaches 1.8 eV, so the energy at a charge of +4 is less sure. The level (+3/+2) lies inside r²SCAN's own valence band, and would leave the gap if it moved with that edge to HSE06's. Each charge's spin was chosen at a k-point that splits degenerate levels, and in PBEsol unless another came close there, so a higher one may be the true one. Only the nearest neighbours are listed, so longer bonds may be left out."]}, "run_times": {"this_property": ["Our DFT code, r²SCAN single point (5 atoms, 100 k-points): 5 s on 4 vCPUs (AMD EPYC).", "Our DFT code, HSE06 single point with band energies (5 atoms, 147 k-points, bands at 3 k-points): 39 s on 16 vCPUs (AMD EPYC).", "Our DFT code, r²SCAN single point with band energies (5 atoms, 243 k-points, bands at 4 k-points): 7 s on 4 vCPUs (AMD EPYC).", "Our DFT code, r²SCAN DFPT Γ-point phonons, permittivity and Born charges with their ground state (5 atoms, 243 k-points, further k-points of its own for the field's response): 18 s on 16 vCPUs (AMD EPYC).", "pydefect, finite-size charge corrections, 40 runs: 2 to 5 s each on 4 vCPUs, summing to 1.7 min.", "Its runs, timed or not, include those on the perfect crystal, and any on an element, but not those behind its hull of competing phases."]}}